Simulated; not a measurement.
{"series": "Crystals of Zn4 with 4 ligands bound by 1 C, 4 ligands bound by 2 O to 3 metal atoms", "what_changes": "the ligands, or the crystal's form", "about": "These values are gathered from the members' own records, and the series may have further members that aren't given here. A pair of members is compared in the methods that have both. The methods disagree on it if two put it in opposite orders, each by more than any stated margin, and it's otherwise too close to tell if one is within that margin. Signs are counted likewise. A percentage is null where the mean size is within the margin. Agreement between methods doesn't show that they're right.", "quantities": [{"quantity": "the static energy of sublimation, in kJ/mol", "methods_and_checks": ["Plane-wave PAW DFT in VASP 6.6.1, at 520 eV, without spin–orbit coupling. rev-vdW-DF2 relaxed the crystal, with its cell and in its starting symmetry unless a mode at Γ proved clearly unstable, and the free molecule. r²SCAN-D4, r²SCAN+rVV10 and, in all but the dearest crystals, PBE0-D4 are single points on those structures. The compound is taken to stay this crystal and to evaporate whole: melting, other crystal forms, the loss of a ligand and decomposition weren't calculated, so a value doesn't show that it can be sublimed. In a check against measurements, rev-vdW-DF2 met our marks for enthalpies and temperatures, but missed our mark for changes between like compounds. They're mostly halides, carbonyls, cyclopentadienyls and β-diketonates, with no amide or alkoxide. Some vibrations, single points and gases' shapes were redone after its first scores. On 69 measured crystals the enthalpy's mean error was 13% in rev-vdW-DF2, 13% in r²SCAN-D4, 19% in r²SCAN+rVV10 and 11% in PBE0-D4, with biases of +8%, +3%, +17% and +3%. Part of that is the measurements', as two of one compound differ by 13% on average, in the 39 that have several. In rev-vdW-DF2 the change between 92 like pairs was off by 14 kJ/mol (81% of its mean size), with the right sign in 40 of the 53 changes of 10 kJ/mol or more. On 29, the kelvins at which a measured pressure is reached were off by 8%, 12%, 8% and 12%, in that order of methods, and the pressures by a mean 1.0, 1.6, 1.0 and 1.7 powers of ten. For the 16 metal-organics, hypothetical packings included, log10 of the calculated pressure over the measured one averaged +1.2, +1.9, +0.1 and +2.4, and 9 M(acac)3's entropies of sublimation were 12 to 20% too high, which r²SCAN+rVV10's high enthalpies offset. Hypothetical packings were off by 24% in 25 enthalpies and 15% in 6 temperatures, in rev-vdW-DF2. The worst temperature, ZrBr4's, was off by -44%."], "members": [{"member": "Zn4(C6H10NO2)4(Me)4 (C6H10NO2 is O=C([O-])N1CCCCC1; Me is [CH3-]) in P4_2/n, COD 4308383", "rev-vdW-DF2": 199.6, "r²SCAN-D4": 179.4, "r²SCAN+rVV10": 205.7, "PBE0-D4": 176.5}, {"member": "Zn4(C7H14NO2)4(Me)4 (C7H14NO2 is CC(C)N(C(=O)[O-])C(C)C; Me is [CH3-]) in P4_1, COD 4308381", "rev-vdW-DF2": 174.5, "r²SCAN-D4": 154.1, "r²SCAN+rVV10": 183.2}], "agreement": {"margin": 2.0, "all methods": {"on_each_member's_sign": {"agree": 2, "disagree": 0}, "on_each_pair's_order": {"agree": 1, "disagree": 0}}, "r²SCAN-D4 against rev-vdW-DF2": {"on_each_member's_sign": {"agree": 2, "disagree": 0}, "on_each_pair's_order": {"agree": 1, "disagree": 0}, "mean_difference": -20.3, "mean_absolute_difference_as_percent_of_the_mean_size": 10.9, "mean_absolute_difference_in_changes_between_members_as_percent_of_their_mean_size": 0.8}, "r²SCAN+rVV10 against rev-vdW-DF2": {"on_each_member's_sign": {"agree": 2, "disagree": 0}, "on_each_pair's_order": {"agree": 1, "disagree": 0}, "mean_difference": 7.4, "mean_absolute_difference_as_percent_of_the_mean_size": 4.0, "mean_absolute_difference_in_changes_between_members_as_percent_of_their_mean_size": 10.4}}}]}